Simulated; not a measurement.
{"material": "amorphous As₃₀Se₅₀Te₂₀", "nominal_atomic_percent": {"As": 30.0, "Se": 50.0, "Te": 20.0}, "how_its_cells_were_made": "A learned potential (a NEP) cooled 6 melts of about 100 atoms (starting temperature 1200 K) at 0.7 K/ps, under 0.3 GPa, and another, PET-MAD, annealed them. VASP, in r²SCAN+rVV10 without spin, then relaxed each glass's atoms and volume at 0 K. The melts were cooled under a load, which was chosen to bring six trial glasses near their measured densities. So fast a quench leaves more disorder than a real glass has, and the composition may really crystallise or unmix.", "cell": "Number 1 of 6. One cell's values scatter about the glass's.", "atoms_in_the_cell": {"As": 30, "Se": 50, "Te": 20}, "structure": {"method": "A learned potential's quench, last relaxed in r²SCAN+rVV10 by our DFT code.", "cubic_cell_side_angstrom": 14.44, "positions_angstrom": {"As": [[12.17, 6.81, 8.03], [2.51, 10.65, 1.09], [8.21, 3.12, 9.2], [11.95, 0.2, 8.79], [3.79, 11.57, 9.42], [13.97, 12.93, 12.88], [9.32, 6.65, 2.48], [13.56, 1.05, 2.6], [0.72, 5.57, 3.99], [11.24, 0.62, 13.44], [6.04, 7.95, 3.51], [10.79, 10.15, 9.04], [2.15, 7.11, 7.98], [0.93, 6.6, 11.4], [7.56, 14.02, 12.89], [2.08, 8.76, 3.92], [5.1, 9.1, 6.96], [5.13, 5.08, 8.72], [7.28, 11.76, 1.39], [7.29, 6.02, 11.45], [6.87, 7.74, 14.42], [9.73, 6.41, 8.24], [4.0, 13.29, 6.04], [14.03, 3.28, 9.32], [7.58, 0.44, 6.9], [12.74, 1.92, 12.0], [2.91, 0.48, 10.82], [3.51, 3.88, 11.35], [0.62, 13.83, 5.23], [14.09, 11.08, 9.23]], "Se": [[0.25, 7.63, 5.1], [9.5, 8.23, 9.8], [8.85, 13.25, 0.3], [12.54, 10.01, 10.72], [11.7, 13.1, 12.04], [11.37, 0.71, 6.47], [0.62, 9.75, 2.25], [9.05, 11.81, 5.55], [2.03, 9.91, 13.29], [0.8, 12.38, 10.84], [12.68, 12.52, 7.81], [3.89, 1.82, 12.58], [6.88, 4.06, 7.37], [4.12, 13.84, 0.8], [2.72, 9.39, 7.3], [0.38, 3.35, 1.34], [5.08, 8.63, 1.36], [11.98, 2.46, 3.83], [0.13, 0.83, 13.24], [12.33, 3.96, 13.22], [13.38, 13.24, 3.64], [9.46, 2.04, 6.49], [2.51, 13.06, 7.96], [8.66, 13.49, 3.98], [6.72, 3.69, 11.07], [0.3, 4.2, 7.16], [0.87, 1.63, 4.15], [8.26, 8.77, 3.01], [6.36, 7.04, 9.46], [14.22, 0.93, 8.71], [11.69, 3.6, 9.3], [8.94, 2.03, 1.97], [5.43, 9.99, 4.69], [1.31, 4.34, 12.27], [12.86, 8.73, 14.22], [1.91, 12.97, 0.58], [5.78, 11.15, 8.11], [3.75, 1.26, 6.01], [3.95, 5.96, 6.78], [4.79, 13.41, 10.73], [2.48, 12.59, 4.31], [7.22, 0.91, 9.27], [8.26, 12.37, 11.16], [9.25, 1.37, 12.33], [6.44, 13.32, 3.08], [3.0, 7.14, 10.26], [8.78, 13.0, 7.65], [6.81, 9.29, 12.54], [5.5, 6.2, 13.11], [2.69, 6.62, 2.95]], "Te": [[11.49, 5.6, 11.36], [8.81, 5.33, 4.74], [7.62, 2.99, 0.09], [11.82, 10.85, 0.61], [10.99, 3.73, 1.89], [3.78, 1.93, 3.38], [12.1, 9.21, 6.96], [11.45, 10.27, 3.37], [5.4, 11.98, 13.97], [13.61, 5.65, 1.8], [12.61, 5.08, 6.1], [3.12, 2.53, 9.08], [11.68, 7.57, 3.39], [10.79, 7.24, 13.68], [1.83, 7.35, 13.73], [5.97, 3.58, 4.18], [5.89, 4.71, 1.7], [9.14, 10.42, 12.47], [2.95, 3.69, 1.06], [8.62, 7.64, 6.22]]}}, "density": {"method": "The volume that VASP's r²SCAN+rVV10 gave after the learned potential's quench.", "known_error": "It was about 4% under the measured density in 32 chalcogenide glasses and films.", "g_per_cm3": 4.82}, "thermal_conductivity": {"method": "Calculated by the harmonic theory of Allen and Feldman, in r²SCAN+rVV10 without spin, by our plane-wave PAW DFT code. That relaxed the cell's atoms again at its volume, to 0.003 eV/Å, and found its force constants by perturbation theory, at 300 eV and Γ. They were interpolated to 4×4×4 wavevectors. The long-ranged forces of the Born charges are left out in this cell, where the filled and empty levels at that k-point, which may be a defect's, lie within 0.5 eV, and the levels there are smeared by 0.05 eV. A mode's diffusivity sums its couplings to the others by the heat flux, and we gave that sum's delta function a Gaussian's standard deviation of 0.34 meV, which is four spacings of the lower half of the modes. The modes have Bose–Einstein statistics, and the structure is frozen at every temperature. Anharmonicity, the long free paths of sound waves, any electrons' heat and a film's interfaces are left out.", "known_error": "It usually reads low, and it failed its check on changes. For about 35 chalcogenide glasses and films at room temperature, it gave a median of about 0.75 of the measured value, and 0.6 to 1.15 for eight in ten. Most bulk selenides read about 0.7, as did Ge₂Sb₂Te₅, the best-measured film, while one laboratory's films and two Te-rich glasses mostly read high. It followed the changes among bulk Ge–Ga–Se glasses, but among like tellurides it did worse than assuming none. Other temperatures are unchecked, and many such glasses soften or crystallise below 600 K.", "at_300_k_w_per_m_k": 0.151, "along_x_y_and_z_at_300_k_w_per_m_k": [0.133, 0.158, 0.163], "by_temperature_w_per_m_k": {"100 K": 0.139, "150 K": 0.146, "200 K": 0.149, "250 K": 0.15, "300 K": 0.151, "400 K": 0.152, "500 K": 0.153, "600 K": 0.153}}, "run_times": ["r²SCAN+rVV10 relaxation, perturbation theory and Allen–Feldman sums in our DFT code (100 atoms): 954 s on 16 vCPUs (AMD EPYC)."]}